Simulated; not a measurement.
{"formula": "C7H4N2O2", "space_group": "P2_12_12_1", "property": "orbital make-up of the electronic states", "method": {"name": "r²SCAN+rVV10, with Löwdin's projections of the states", "program": "our DFT code", "known_error": "In our tests on 61 crystals, our DFT code and VASP agreed within 0.05 eV on a centre and 1 point on a share nine times in ten, but another choice of orbitals often changes a share by 10 to 60% of itself, and typically moves a centre by 0.1 eV, or by 0.3 for an early metal's d and 0.7 for a metal's p."}, "notes": ["Our DFT code projects the states on free atoms' orbitals, made orthogonal by Löwdin's method, and our own script averages over energy, so counts and shares are approximate.", "A shell's centre is the mean energy of the middle 80% of its filled states, over all its element's atoms, and its marks are the means around their 10% and 90% points. Its count includes its share of the bonds, so a formally empty shell has one too.", "What a shell has below the lowest energy that is counted, as in the 2s bands of N, O and F, is left out, so its count can be short.", "Energies are from the valence-band top, and states are counted down to −12 eV. A shell may have gaps between its marks, so its centre is a mean and needn't be a level. Weight in a distant band can pull a mark far out, and the centre too.", "The shares of the highest filled and the lowest empty state are means over any states that are degenerate with them. Those within 0.3 eV can differ, since a flatter band nearby can outweigh that state.", "The rest of the states lies in shells that aren't named, such as most elements' outer s, or in no orbital, as between the atoms.", "The remaining notes are on the crystal's structure and ground state.", "In a crystal of molecules, the gap in r²SCAN+rVV10 was typically 35 to 45% narrower than by G₀W₀ in our tests."], "values": {"filled_shells": {"C 2p": {"electrons_per_atom": 2.7, "centre_eV": -3.8, "lower_mark_eV": -8.8, "upper_mark_eV": -0.3}, "H 1s": {"electrons_per_atom": 0.7, "centre_eV": -5.13, "lower_mark_eV": -9.2, "upper_mark_eV": -2.6}, "O 2p": {"electrons_per_atom": 4.4, "centre_eV": -2.68, "lower_mark_eV": -7.5, "upper_mark_eV": -0.4}, "N 2p": {"electrons_per_atom": 2.5, "centre_eV": -5.04, "lower_mark_eV": -8.3, "upper_mark_eV": -1.9}}, "shares_within_0.3_eV_of_the_valence_band_top_percent": {"C 2p": 80, "O 2p": 13, "N 2p": 4, "the rest": 2}, "shares_within_0.3_eV_of_the_conduction_band_bottom_percent": {"C 2p": 39, "O 2p": 36, "N 2p": 22, "the rest": 3}, "shares_of_the_highest_filled_state_percent": {"C 2p": 83, "O 2p": 10, "N 2p": 6, "the rest": 1}, "shares_of_the_lowest_empty_state_percent": {"C 2p": 43, "O 2p": 34, "N 2p": 20, "the rest": 3}}, "structure": {"cell": {"a": 4.993, "b": 5.971, "c": 21.199}, "sites": [["C", "4a", 0.0241, 0.2471, 0.0991], ["C", "4a", 0.0219, 0.3542, 0.7919], ["C", "4a", 0.0195, 0.0561, 0.3261], ["C", "4a", 0.0975, 0.8459, 0.3485], ["C", "4a", 0.1837, 0.6696, 0.1432], ["C", "4a", 0.227, 0.3611, 0.0684], ["C", "4a", 0.1974, 0.4298, 0.5909], ["H", "4a", 0.0423, 0.5849, 0.4174], ["H", "4a", 0.1202, 0.1262, 0.2853], ["H", "4a", 0.1749, 0.7116, 0.5278], ["H", "4a", 0.2524, 0.8314, 0.1596], ["O", "4a", 0.0702, 0.6197, 0.9236], ["O", "4a", 0.137, 0.907, 0.9838], ["N", "4a", -0.0181, 0.3103, 0.5589], ["N", "4a", 0.1999, 0.2661, 0.8178]], "relaxed_in": "r²SCAN+rVV10", "starting_structure": "a measured one from the Crystallography Open Database"}, "ground_state": {"method": "r²SCAN+rVV10", "program": "our DFT code", "energy_above_hull_meV_per_atom": 547, "magnetic_order": "none"}, "run_times": {"this_property": ["Our DFT code, r²SCAN+rVV10 single point with density of states (60 atoms, 75 k-points, 330-point k-mesh for the density of states): 5.2 min on 16 vCPUs (Intel Xeon)."]}}